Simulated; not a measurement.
{"formula": "Rb2PtCl6", "space_group": "Fm-3m", "property": "electric field gradients and quadrupole couplings", "method": {"name": "r²SCAN+rVV10", "program": "dft", "known_error": "In our tests on 74 crystals, 83 quadrupole couplings of various elements lay typically 10% from the measured ones, and within 25% four times in five, though small ones can be far off."}, "notes": ["The gradients are for atoms at rest. Vzz is the tensor's principal value of largest size. A coupling is the size of eQVzz/h, for the isotope's tabulated quadrupole moment Q (Stone, IAEA, INDC(NDS)-0833, 2021).", "Spin–orbit coupling is left out, which can move the gradients at and beside Pt. In our tests it moved some heavy elements' by next to nothing, and Bi's in Bi₂Se₃ by over half.", "The remaining notes are on the crystal's structure and ground state.", "In our tests on compounds of Rh, Ir, Pd, Pt or Au with oxygen or a halogen, the gap in r²SCAN+rVV10 was typically 30 to 50% narrower than HSE06's, which may itself be too wide.", "With spin–orbit coupling a gap in r²SCAN+rVV10 is usually too narrow, so it needn't be nearer the real one than the gap without."], "structure": {"cell": {"a": 9.824}, "sites": [["Rb", "8c", 0.25, 0.25, 0.25], ["Pt", "4a", 0, 0, 0], ["Cl", "24e", 0.2374, 0, 0]], "relaxed_in": "r²SCAN+rVV10", "starting_structure": "a measured one from the Crystallography Open Database"}, "values": {"sites": {"Rb": {"Vzz_1e21_V_per_m2": 0.0}, "Pt": {"Vzz_1e21_V_per_m2": 0.0}, "Cl": {"Vzz_1e21_V_per_m2": 26.9, "asymmetry": 0.0, "Vzz_axis": "along ⟨100⟩ (towards a neighbouring Pt)", "isotope": "35Cl", "quadrupole_coupling_size_MHz": 53.1, "highest_NQR_line_MHz": 26.5}}}, "ground_state": {"method": "r²SCAN+rVV10", "program": "dft", "energy_above_hull_meV_per_atom": 0, "magnetic_order": "none"}, "notes_on_the_results": {"notes": ["Among the atoms of Cl, Vzz lies along 3 different directions.", "By Löwdin's projections, Cl's p orbital along the axis of Vzz holds 1.52 electrons, and the two across it 1.97 each on average. These counts move charge from anions to cations, so they compare only between sites with like neighbours, and to about 0.03 electron. In our tests such counts followed large changes of a gradient, but not always those of about 10%."]}, "run_times": {"this_property": ["r²SCAN+rVV10 single point with electric field gradients (9 atoms, 6×6×6 k-mesh): 9 s on 4 vCPUs (AMD EPYC).", "r²SCAN+rVV10 single point (9 atoms, 6×6×6 k-mesh): 11 s on 4 vCPUs (AMD EPYC).", "Together these used 80 vCPU-seconds."]}}